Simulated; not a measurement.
{"reaction": "[GaH2F]2 → 2 GaH2F", "what": "Splitting the dimer of fluorodihydridogallium, in the gas", "about": "Each species is calculated as one uncharged molecule in vacuum, in its lowest form found, whatever its form in a real solid, liquid or vapour. Molecules are chosen to fill series, and some have never been made.", "series": ["Splitting the dimer of MH2F, in the gas", "Splitting the dimer of GaFZ2, in the gas", "Splitting the dimer of GaH2Z, in the gas"], "method": {"program": "The DFT code, in Gaussian basis sets, with all electrons and scalar relativity (X2C).", "structures": "Shapes, conformers and spins were searched with the learned potential OrbMol-v2. The lowest few of each spin were then relaxed in PBE0-D3(BJ), which also gave the harmonic vibrations. That used x2c-TZVPPall on C and H, and the energies' basis on other atoms.", "energies": "Single points on those structures, each with a search for lower electronic states, in x2c-TZVPPall (quadruple zeta from K on) with added diffuse functions, and with no counterpoise correction. Open shells are unrestricted, and so is a singlet where that lowers it. Each species has the spin that is lowest in ωB97M-V, which is the main method. ωB97M(2) is a double hybrid.", "CCSD(T)": "On restricted Hartree–Fock orbitals, in x2c-TZVPPall, plus MP2's change on going to x2c-QZVPPall with added diffuse functions. Hf to Hg instead have cc-pwCVTZ-PP and cc-pwCVQZ-PP, with core potentials. The valence is correlated, with any shells just under it, and the rest is frozen. It isn't extrapolated to a complete basis.", "thermal_terms": "An ideal gas at 1 bar, of rigid rotors with PBE0-D3(BJ)'s unscaled harmonic vibrations. The entropy of modes under about 100 cm⁻¹ is damped by Grimme's formula. Only one conformer counts, so entropies and free energies of floppy molecules are rough. All the methods share these terms, and the spin–orbit shift.", "charges_and_bond_orders": "Intrinsic charges and spin populations come from the DFT code's own form of intrinsic atomic orbitals, and bond orders are Wiberg–Mayer indices in similar orbitals.", "spin_orbit_coupling": "Only degenerate radicals' first-order lowering is counted, from their PBE0 orbitals, or for a free atom from the DFT code's built-in PBE atom."}, "check_against_measurements": "This reaction counts as unchecked, as the check had too few cases like it. On 20 measured enthalpies of splitting dimers (halides of Li, Na, K, Al, Ga, In, Sn and Fe, and Al2Me6), ωB97M-V is off by a mean of 5 kJ/mol (3.1%), and passes the marks that were set beforehand.", "check_of_the_search": "Of 139 random reactions that were searched again, with 2.5 times the effort and other random starts, 0 of 263 species and 2 of 32 saddles came out over 4 kJ/mol lower. The largest fall in a barrier was 41 kJ/mol (13%). The reaction enthalpies moved by a mean of 0.1 kJ/mol (0.04%). That leaves out 1 whose repeat hadn't ended.", "products_less_reactants": {"enthalpy_at_298_K_kJ_per_mol": {"ωB97M-V": 161.4, "PBE0-D3(BJ)": 154.4, "r²SCAN-D4": 167.9, "ωB97M(2)": 161.2, "CCSD(T)": 164.4}, "agreement": "The 5 values agree on its sign. They span 14 kJ/mol, or 8% of ωB97M-V's.", "its_parts_kJ_per_mol": {"ωB97M-V electronic energy": 168.3, "spin–orbit shift": 0.0, "PBE0-D3(BJ) zero-point energy": -9.3, "heating to 298 K": 2.4}, "PBE0-D3(BJ)_entropy_at_298_K_J_per_mol_K": 172, "ωB97M-V_Gibbs_energy_at_1_bar_kJ_per_mol": {"298 K": 110, "500 K": 75, "700 K": 42}, "D3(BJ)_dispersion's_part_of_PBE0's_value_kJ_per_mol": 5.9}, "ceilings_on_the_rate": {"method": "A rough ceiling, as no path was searched: the equilibrium constant, times the rate at which the two products would rejoin if every collision of hard spheres 5 Å across did so, and at most kT/h. A barrier to rejoining, a change of spin or the need to line up makes the real rate lower, perhaps by powers of ten. It's the forward rate alone, in the high-pressure limit, so a small molecule at a reactor's pressure can be far slower, and a surface far faster. The rates aren't checked against measurements, and an error of 10 kJ/mol changes one 8-fold at 300 °C. The methods share their entropies, whose error can be tenfold too, and isn't in the spread.", "200 °C": {"log10_of_the_rate_per_s": {"ωB97M-V": 0.6, "PBE0-D3(BJ)": 1.4, "r²SCAN-D4": -0.1, "ωB97M(2)": 0.7, "CCSD(T)": 0.3}, "spread_across_methods_in_powers_of_ten": 1.5, "in_ωB97M-V": {"set_by": "the products' parting", "ΔH_kJ_per_mol": 159, "log10_of_the_prefactor_of_exp(−ΔH/RT)_per_s": 18.2}}, "300 °C": {"log10_of_the_rate_per_s": {"ωB97M-V": 3.7, "PBE0-D3(BJ)": 4.3, "r²SCAN-D4": 3.1, "ωB97M(2)": 3.7, "CCSD(T)": 3.4}, "spread_across_methods_in_powers_of_ten": 1.2, "in_ωB97M-V": {"set_by": "the products' parting", "ΔH_kJ_per_mol": 158, "log10_of_the_prefactor_of_exp(−ΔH/RT)_per_s": 18.0}}, "400 °C": {"log10_of_the_rate_per_s": {"ωB97M-V": 5.8, "PBE0-D3(BJ)": 6.3, "r²SCAN-D4": 5.3, "ωB97M(2)": 5.8, "CCSD(T)": 5.6}, "spread_across_methods_in_powers_of_ten": 1.0, "in_ωB97M-V": {"set_by": "the products' parting", "ΔH_kJ_per_mol": 156, "log10_of_the_prefactor_of_exp(−ΔH/RT)_per_s": 17.9}}}, "species": [{"species": "[GaH2F]2", "name": "fluorodihydridogallium dimer", "formula": "H4F2Ga2", "spin": "singlet", "starts_relaxed": {"by the learned potential": 48, "by DFT, until clearly higher": 3}, "in_PBE0-D3(BJ)": {"bonds_to_the_centre": [{"ligand": "H", "count": 4, "distances_Å": {"Ga–H": 1.536}, "bond_order": 0.93, "relaxed_force_constant_N_per_m": 246, "ligand's_intrinsic_charge_e": -0.15}, {"ligand": "F", "count": 2, "binds": "bridging", "distances_Å": {"Ga–F": [1.939, 1.939]}, "sum_of_those_bonds'_orders": 0.78, "ligand's_intrinsic_charge_e": -0.53}], "angles_degrees": {"F–Ga–F": [80], "F–Ga–H": [107], "H–Ga–H": [136]}, "distance_between_the_centres_Å": 2.98, "bond_order_between_the_centres": 0.04, "centre's_charge_e": {"intrinsic": 0.83, "Bader": 1.49}, "dipole_moment_D": 0.01, "highest_filled_level_eV": -8.78, "orbital_gap_eV": 7.88, "zero_point_energy_kJ_per_mol": 88.8, "entropy_at_298_K_J_per_mol_K": 334, "strongest_harmonic_infrared_bands_[cm⁻¹,km/mol]": [[443, 349], [532, 107], [699, 208], [720, 182], [2068, 375]], "atoms_Å": "Ga 0.000 0.000 0.000; H 1.234 0.887 0.225; H -0.573 -0.803 -1.177; F -0.188 -1.108 1.581; Ga -1.683 -0.229 2.448; H -2.915 -1.118 2.224; H -1.105 0.574 3.624; F -1.494 0.880 0.868"}}, {"species": "GaH2F", "name": "fluorodihydridogallium", "formula": "H2FGa", "spin": "singlet", "starts_relaxed": {"by the learned potential": 16, "by DFT, until clearly higher": 3}, "in_PBE0-D3(BJ)": {"bonds_to_the_centre": [{"ligand": "H", "count": 2, "distances_Å": {"Ga–H": 1.54}, "bond_order": 0.92, "relaxed_force_constant_N_per_m": 242, "ligand's_intrinsic_charge_e": -0.16}, {"ligand": "F", "count": 1, "distances_Å": {"Ga–F": 1.752}, "bond_order": 0.7, "relaxed_force_constant_N_per_m": 393, "ligand's_intrinsic_charge_e": -0.58}], "angles_degrees": {"F–Ga–H": [113], "H–Ga–H": [133]}, "centre's_charge_e": {"intrinsic": 0.9, "Bader": 1.44}, "dipole_moment_D": 2.35, "highest_filled_level_eV": -9.0, "orbital_gap_eV": 7.35, "zero_point_energy_kJ_per_mol": 39.8, "entropy_at_298_K_J_per_mol_K": 253, "strongest_harmonic_infrared_bands_[cm⁻¹,km/mol]": [[522, 63], [641, 108], [661, 156], [737, 32], [2047, 198]], "atoms_Å": "Ga 0.000 0.000 0.000; H 1.505 -0.113 0.305; H -0.959 -0.807 -0.895; F -0.783 1.320 0.846"}}], "notes_on_the_results": {"remarks": ["The dimer is bridged by 2 F."]}, "run_times": ["search over shapes, conformers and spins, with the learned potential OrbMol-v2, 2 runs (4 to 8 atoms): 19 to 44 s each on 4 vCPUs (AMD EPYC, Intel Xeon).", "PBE0-D3(BJ) relaxations and vibrations, in the DFT code, 2 runs (4 to 8 atoms): 57 to 263 s each on 4 vCPUs (AMD EPYC).", "single points in four functionals, with PBE0's charges and bond orders, in the DFT code, 2 runs (4 to 8 atoms): 21 to 66 s each on 4 vCPUs (AMD EPYC).", "CCSD(T) in a triple-zeta basis, and MP2 in a quadruple-zeta one, in the DFT code (8 atoms): 59 s on 8 vCPUs (AMD EPYC).", "CCSD(T) in a triple-zeta basis, and MP2 in a quadruple-zeta one, in the DFT code (4 atoms): 8 s on 4 vCPUs (AMD EPYC)."]}